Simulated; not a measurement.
{"formula": "ScHfAu6", "space_group": "C2/m", "property": "optical response and colour of a metal", "method": {"name": "r²SCAN", "program": "dft", "known_error": "In our tests on 21 metals, its reflectance near 633 nm missed the measured one by 4 percentage points in the median, but by 19 to 28 in copper, TiN and AuAl₂, and in an earlier test by 38 in VN."}, "notes": ["The spectrum is that of independent particles, without local fields or spin–orbit coupling. The free electrons' damping isn't calculated, but taken as 0.1 eV. The transitions between bands are smeared by 0.1 eV, and their lifetimes, which would smooth peaks and dips, are left out.", "A reflectance is a flat surface's at normal incidence, and the colour is that of its mirror reflection in daylight. They and ε are means over polarisations. The film is free-standing and has that mean ε, and the sunlight is AM1.5G. The sphere is far smaller than the wavelength, and a value for a range is a mean over photon energy. The dip is the lowest clear local minimum from 390 to 750 nm, and its place is only rough.", "r²SCAN puts the filled d bands of Au too high, so any transitions from them begin too low, in a true metal by some tenths of an eV.", "The lowest plasmon is taken as the first energy at which ε₁ rises through zero with an ε₂ under 2, or under 5 if that zero is sharp. The strongest peak of energy loss can lie far higher. Over 8 eV ε₁ often grazes zero, so the plasmon can be many eV wide, and another zero could have counted. Its energy hasn't been tested against measurement."], "caution": "The crystal's structure or ground state is in some doubt; see the notes after the results.", "structure": {"cell": {"a": 8.981, "b": 4.271, "c": 8.537, "beta": 118.35}, "sites": [["Sc", "2a", 0, 0, 0], ["Hf", "2c", 0, 0, 0.5], ["Au", "4i", 0.249, 0, 0.3758], ["Au", "4i", 0.2512, 0, 0.8738], ["Au", "4i", 0.4974, 0, 0.251]], "relaxed_in": "r²SCAN", "starting_structure": "a calculated one from the Alexandria database"}, "values": {"unscreened_plasma_energy_of_free_electrons_eV": 4.98, "least_unscreened_plasma_energy_over_polarisations_eV": 4.2, "polarisation_of_plasmon_and_onset": "in the direction in which the crystal conducts best", "lowest_plasmon_eV": 11.59, "interband_onset_eV": null, "reflectance_percent": {"450 nm": 40, "550 nm": 44, "633 nm": 54, "650 nm": 56}, "permittivity_at_633_nm": {"ε1": -3.1, "ε2": 11}, "dip_in_reflectance": {"wavelength_nm": 470, "reflectance_percent": 40}, "interband_ε2": {"0.5 eV": 59, "0.75 eV": 47, "1 eV": 39, "1.25 eV": 22, "1.5 eV": 16, "2 eV": 11, "3 eV": 12, "5 eV": 12}, "plasmonic_quality_−ε1/ε2_at_633_nm": 0.27, "colour_CIELAB": {"L*": 73, "a*": 5, "b*": 6, "C*": 8}, "sunlight_absorbed_by_an_opaque_piece_percent": 40, "daylight_through_a_10_nm_film_percent": 38, "width_of_hyperbolic_range_eV": 0.0, "absorption_of_a_small_sphere_in_water_um2_per_um3": {"400 to 700 nm": 19, "700 to 1350 nm": 5.3}, "mean_interband_ε2_from_800_to_2500_nm": 35}, "ground_state": {"method": "r²SCAN", "program": "dft", "energy_above_hull_meV_per_atom": 58, "magnetic_order": "none"}, "notes_on_the_results": {"notes": ["The free electrons' plasma energy is 4.98 eV (5.6 along b, 5.1 along c and 4.2 perpendicular to the bc plane). The plasmon is given for light polarised in the direction in which the crystal conducts best. That polarisation's ε₁ first rises through zero at 2.54 eV, but with an ε₂ of 9.0 that is too damped to count as a plasmon. The lowest zero that is sharp, or has little loss, is the plasmon at 11.59 eV.", "Up to 8 eV, the mean ε₂ of the transitions between bands has a local peak of 15 at 3.7 eV. For light polarised in the direction in which the crystal conducts best, the ε₂ of the transitions between bands is already over 1 at 0.3 eV, the lowest energy that is looked at, so no onset is given. A clear window, in which it stays under 1 just above the plasmon, is looked for only where the plasmon lies under 5 eV.", "At 633 nm, by axis, ε is −6.3 + 10i along b, −6.1 + 10i along c and 3.1 + 14i perpendicular to the bc plane. Depending on the polarisation, the reflectance runs from 45 to 59%, a contrast of 14 points.", "The absorption of a small sphere of it in water has no strong, clear peak between 0.5 and 5 eV, but rises to 43 μm² per μm³ by 5 eV. The sphere's plasmon needs ε₁ near −3.5 and a small ε₂.", "From 1.32 eV to 2.54 eV, ε₁ is negative for one polarisation and positive for another, and that is the widest of several such stretches. But to count as hyperbolic it has to be larger in size than ε₂ in both, and no such range is 0.05 eV wide. Within that stretch it comes nearest at 2.14 eV, where ε is −3.3 + 9.5i along b and 4.7 + 13i perpendicular to the bc plane.", "The remaining notes are on the crystal's structure and ground state.", "Another structure of this formula, one from OQMD in space group Pmm2, lies 54 meV per atom below the crystal."]}, "run_times": {"this_property": ["r²SCAN single point with independent-particle optics (8 atoms, 450 k-points, 130 bands, k·p interpolation between the k-points): 4.5 min on 4 vCPUs (Intel Xeon)."]}}